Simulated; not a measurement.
{"title": "A matched pair for the selective deposition of HfO₂: Hf(OtBu)₄, with AcOH as the inhibitor, on Ru(0001) and on HfO₂", "precursor": "Hf(OtBu)₄ [tetrakis(tert-butoxo)hafnium]", "inhibitor": "AcOH [acetic acid]", "co-reactant": "H₂O [water]", "series": ["Selective deposition: each precursor, after AcOH [acetic acid], on two surfaces. The first is bare Ru(0001), and the second is amorphous HfO₂ with 6.7 OH per nm²", "Selective deposition: Hf(OtBu)₄ [tetrakis(tert-butoxo)hafnium], after each inhibitor, on two surfaces. The first is bare Ru(0001), and the second is amorphous HfO₂ with 6.7 OH per nm²"], "method": "Plane-wave PAW DFT, on periodic slabs. Learned potentials quenched any glass and proposed the poses and paths, and r²SCAN+rVV10 refined the lowest, so it gives the structures, bond lengths and charges. The other functionals' energies are single points on those structures, with hybrids only where the slab has a gap. A lower pose or path may exist, and only a few sorts of first reaction were searched. On a layer those were up to three sorts at what is left of the surface, and one attack on the inhibitor.", "known_errors": "Such calculations failed our test of whether they predict a measured selectivity. A kinetic rule, which we fixed beforehand, turned their energies into a call of growth on one surface, on the other, or with no selectivity. It was right for 22 of 50 published cases (44%), where always saying “no selectivity” is right for 25. Of the 25 selective cases it got 6 and had 3 backwards, and it called 9 of the other 25 selective. Where all the functionals agreed it was right for 19 of 38. On 24 further cases it got 11, as does that same guess. This tests the slabs, the energies and that rule together, and says nothing of any one energy's accuracy. The simpler comparisons of rates that are given here weren't tested themselves, and neither they nor the methods' agreement should be read as a forecast of whether or where a film grows. Each surface is one small, ideal patch, which is taken to stay as it is. A rate is that of the most reactive site that was found, however scarce, so a face with few such sites can seem as reactive as one with many. Steps, grain boundaries, dirt, later reactions, the precursor's decomposition in the gas and the growth of nuclei are left out, so a ratio of first steps' rates isn't a film's selectivity. This method's transition states missed our check against measurements: r²SCAN+rVV10 put 18 of 19, mostly of small molecules on silicon and metals, lower against the gas than experiments do, and was off by 0.38 eV on average (76% of their mean size, or 3.7 decades in a rate at 250 °C), and rev-vdW-DF2 by 0.30 eV (59%). A second check judged r²SCAN+rVV10's mean errors by pass marks that we fixed beforehand. Its measurements are mostly of small molecules, and its desorptions mostly of weakly bound ones, near 200 K. The 55 free-energy barriers to desorption from metals were 22% off, mostly too high, which passes, but is no better than guessing one value for all (rev-vdW-DF2 was 30% off, mostly too low, and misses). Without Au and Ag r²SCAN+rVV10's error is 32%, which would miss. The 31 on bare oxides and graphite were 18% off, which passes (rev-vdW-DF2 was 29% off, and misses). The 20 prefactors of desorption were 1.5 decades off, mostly too high, which only just passes, but is no better than guessing one value for all. The 16 free-energy barriers to a first reaction on metals were 26% off, mostly too low, which misses (rev-vdW-DF2 was 26% off, mostly too low, and misses). The 14 free-energy barriers to a layer's decomposition on metals were 51% off, mostly too high, which misses, and is no better than guessing one value for all (rev-vdW-DF2 was 50% off, and misses). The worst was four times too high, in a perfect layer that left its fragments no free site, and 3 more layers gave no value. The 10 chances that a precursor reacts at a collision were 4.2 decades off, too high in 8, which misses, and is no better than guessing one value for all (rev-vdW-DF2 was 4.0 decades off, too high in 8, and misses). About half of those references are our estimates from the dose that saturates a face, whereas the calculation is for its best site. The 12 chances that H₂ or CH₄ reacts at a collision with a metal were 1.6 decades off, too high in 12, which passes (rev-vdW-DF2 was 1.0 decades off, too high in 10, and passes). The 43 full layers' densities were 27% off, which misses. On metals the outcome was right for 42 of 43 molecules that react on heating, and 18 of 27 that leave whole, which misses. Another 5 of its slowest cases hadn't ended. No rate was checked for a precursor of Mo, Ru or Hf, on a native oxide, or for any precursor on a layer.", "definitions": "Energies are electronic ones, in eV, with no zero-point term. A binding energy, a top and a reaction energy count from the surface and the molecule apart, and are negative where they lie lower. A reaction's top is its highest saddle, or what stands in for one, and its products may lie higher still. Its barrier is that top above the whole molecule's bound state, as it's given. No barrier was searched between that state and the gas or a path's start, so the desorption barrier is taken as the binding's size. A reaction's values are those of the site where its path was followed, and its product may lie lower at another. A table of the fastest reaction's rates takes each method's own fastest at each temperature. But on a layer each reaction's way in from the gas was followed too, and gives the top where it's the harder step. A layer's loss counts from the intact layer, with any co-reactant apart. It's that of one of the better-held molecules, so a weaker one may go sooner, and the last ones later. A method that has no value for it is given r²SCAN+rVV10's in the fates. Those and the uptakes are a freshly dosed layer's, before any co-reactant. A star marks what is bound to the surface, and ·H a molecule or ligand that has taken up a hydrogen.", "rates": {"about": "Rates are by transition-state theory, from each named method's energies on r²SCAN+rVV10's structures, with a value for each temperature. The spread is the range of the methods' logarithms. rev-vdW-DF2 and optB88-vdW are close kin, so their agreement shows little. Gases are ideal, with their translation, rigid rotation, symmetry number and spin. Calculated vibrations are r²SCAN+rVV10's harmonic ones, of the whole molecule and of the surface's light atoms that it engages. A small imaginary one counts as real, and any under 50 cm⁻¹ is raised to that. Estimated vibrations come from a rule of ours, which turns a gas's rigid motions into soft vibrations and is fitted to calculated ones, so their prefactors are only typical ones. On 919 calculated states, most of them outside that fit, it misses the free energy's thermal part by 12% on average (about 13-fold in a rate at 280 °C), and by far more with bulky ligands, so it's shifted to match a like calculated state where there is one. For a bulky precursor that is bonded or reacting on an insulator's layer, that shift instead comes from fits of ours to how tightly its structure is held, made on about 4,000 calculated states. With each face left out in turn, they miss those states' thermal part by 5% on average (about threefold in a rate at 250 °C). They're less sure in the most crowded states, and at a top that is no saddle. On a conductor's layer the same fits are used, and are less sure, since they were made on insulators. They're corrected there by half of their mean miss on the clean face, for that precursor or else for others. Every site is taken to cover 0.2 nm², to match the calculated one, to ignore its neighbours and to trap each molecule that strikes it while it's empty. Desorption follows from that by detailed balance. “At once” marks a constant over kT/h, about 10¹³ s⁻¹, where this theory fails and no spread is given. A reaction's rate is how fast an unreacted site is converted for good, if that were its only reaction. A product can fall back until its by-product leaves, or until a further step uses it up, which is assumed to take a second. Only the time that a site spends unreacted is counted, so a rate can exceed that step's. A reaction with no barrier, whose product lies below the bound molecule, is taken straight from the gas, with no wait as that molecule, so its rate is an upper limit. A layer's group that leaves as a molecule counts as lost only once it's in the gas. An H atom that splits off an arriving molecule on a metal is assumed not to return. The rate includes the wait for a molecule, so it can't exceed the collisions, and methods that all reach that limit may still differ on the barrier. Tunnelling, other conformers and a weakly bound molecule's free gliding are left out, so the spread isn't the whole error. These are single steps on an ideal face, and not rates of growth.", "celsius": [150, 250, 350], "pressures_Pa": {"precursor": 10, "inhibitor": 100, "co-reactant": 100}}, "surfaces": {"Ru(0001)": {"is": "bare Ru(0001)", "work_function_eV": {"r²SCAN+rVV10": 5.14}}, "HfO₂": {"is": "amorphous HfO₂ with 6.7 OH per nm²", "note": "This is one patch of 1.2 nm² of one glass, whose sites differ from each other and from other patches'.", "slab's_band_edges_from_the_vacuum_eV": {"r²SCAN+rVV10": {"highest_filled": -5.68, "lowest_empty": -1.39}, "HSE06-D3(BJ)": {"highest_filled": -6.37, "lowest_empty": -1.07}}}}, "precursor_on_the_clean_surfaces": {"Ru(0001)": {"whole_molecule": {"held_by": "4 bonds between its Hf and the face's Ru and 2 bonds between its O and the face's Ru", "shortest_distances_Å": {"its Hf to the face's Ru": 2.95, "its O to the face's Ru": 2.15}, "its_most_stretched_bond": "Hf–O, by 13%", "bader_charge_of_the_bound_molecule_e": -0.07, "binding_energy_eV": {"r²SCAN+rVV10": -2.9, "rev-vdW-DF2": -2.1, "optB88-vdW": -2.38, "spread": "0.80 eV (28%)"}, "vibrations": "calculated", "desorption": {"log10_prefactor_per_second_at_250_C": 22.7, "log10_rate_constant_per_second": {"r²SCAN+rVV10": [-12.5, -5.8, -1.2], "rev-vdW-DF2": [-3.0, 2.0, 5.3], "optB88-vdW": [-6.2, -0.7, 3.0], "spread": [9.5, 7.8, 6.5]}}}, "fastest_reaction_by_r²SCAN+rVV10_at_250_C": {"equation": "Hf(OtBu)₄ → C₁₆H₃₅HfO₄* + H*, by C–H scission", "sort": "scission of one of its C–H bonds", "lengths_at_its_top_Å": {"C–H, parting": 1.55}, "bader_charge_of_the_gas's_atoms_at_its_end_e": -0.62, "reaction_energy_eV": {"r²SCAN+rVV10": -3.14, "rev-vdW-DF2": -2.28, "optB88-vdW": -2.42, "spread": "0.86 eV (27%)"}, "vibrations": "calculated and estimated", "log10_prefactor_per_second_at_250_C": 13.2}, "other_reactions": [{"equation": "Hf(OtBu)₄ → Hf(OtBu)₃* + OtBu*", "doubts": ["Some of these results are doubtful; see the notes after them."], "r²SCAN+rVV10": {"reaction_energy_eV": -3.35}, "notes_on_the_results": {"doubts": ["Another proposed path, which might be lower, came to nothing in DFT.", "Its saddle is very loose, or another motion's.", "On its path the molecule comes near its periodic image, so the values include that contact.", "Its reaction energy is that of a lower form of the product, to which no way was calculated."]}}]}, "HfO₂": {"cell": "2.39 nm², 210 atoms before the gas, 1×1 k-points and 540 eV", "whole_molecule": {"held_by": "2 bonds between its Hf and the face's O, 1 bond between its O and the face's Hf and 3 hydrogen bonds between its O and the face's H", "shortest_distances_Å": {"its Hf to the face's O": 2.16, "its O to the face's Hf": 2.27, "its O to the face's H": 1.61}, "its_most_stretched_bond": "Hf–O, by 17%", "bader_charge_of_the_bound_molecule_e": 0.02, "binding_energy_eV": {"r²SCAN+rVV10": -2.5, "rev-vdW-DF2": -1.85, "optB88-vdW": -2.44, "HSE06-D3(BJ)": -2.52, "ωB97M-V": -2.71, "spread": "0.86 eV (34%)"}, "vibrations": "calculated", "desorption": {"log10_prefactor_per_second_at_250_C": 25.4, "log10_rate_constant_per_second": {"r²SCAN+rVV10": [-3.1, 2.4, 6.1], "rev-vdW-DF2": [4.8, 8.7, 11.4], "optB88-vdW": [-2.4, 3.0, 6.5], "HSE06-D3(BJ)": [-3.2, 2.3, 6.0], "ωB97M-V": [-5.5, 0.4, 4.4], "spread": [10.3, 8.3, 7.0]}}}, "fastest_reaction_by_r²SCAN+rVV10_at_250_C": {"equation": "O–H* + Hf(OtBu)₄ → O–Hf(OtBu)₃* + tBuOH", "sort": "exchange of its OtBu with the face's O–H", "lengths_at_its_top_Å": {"O–H, parting": 1.21, "H–O, forming": 1.22, "Hf–O, forming": 2.18}, "reaction_energy_with_the_by_product_in_the_gas_eV": {"r²SCAN+rVV10": -1.41, "rev-vdW-DF2": -1.07, "optB88-vdW": -1.36, "HSE06-D3(BJ)": -1.52, "ωB97M-V": -1.38, "spread": "0.45 eV (32%)"}, "desorption_barrier_of_the_by_product_eV": {"r²SCAN+rVV10": 0.82, "rev-vdW-DF2": 0.6, "optB88-vdW": 0.87, "HSE06-D3(BJ)": 0.81, "ωB97M-V": 0.93, "spread": "0.33 eV (40%)"}, "vibrations": "calculated", "log10_prefactor_per_second_at_250_C": 13.3, "notes_on_the_results": {"doubts": ["A neighbouring proton served, and at the path's end its group hasn't got the reacting group's own in return."]}}, "other_reactions": [{"equation": "Hf(OtBu)₄ → Hf(OtBu)₃* + OtBu*", "doubts": ["Its top is the highest structure on the lowest way through all that DFT's search calculated, and may be no true saddle.", "Some of these results are doubtful; see the notes after them."], "r²SCAN+rVV10": {"reaction_energy_eV": -1.97}, "notes_on_the_results": {"doubts": ["At 250 °C its product mostly falls back.", "Its reaction energy is that of a lower form of the product, to which no way was calculated."]}}]}}, "inhibitor_on_the_clean_surfaces": {"Ru(0001)": {"cell": "1.01 nm², 64 atoms before the gas, 3×3 k-points and 540 eV", "whole_molecule": {"held_by": "1 bond between its O and the face's Ru", "shortest_distances_Å": {"its O to the face's Ru": 2.15}, "its_most_stretched_bond": "O–H, by 4%", "bader_charge_of_the_bound_molecule_e": -0.04, "binding_energy_eV": {"r²SCAN+rVV10": -1.11, "rev-vdW-DF2": -0.92, "optB88-vdW": -0.95, "spread": "0.19 eV (17%)"}, "vibrations": "calculated", "desorption": {"log10_prefactor_per_second_at_250_C": 16.7, "log10_rate_constant_per_second": {"r²SCAN+rVV10": [4.2, 6.6, 8.2], "rev-vdW-DF2": [6.4, 8.4, 9.7], "optB88-vdW": [6.1, 8.1, 9.5], "spread": [2.2, 1.8, 1.5]}}}, "fastest_reaction_by_r²SCAN+rVV10_at_250_C": {"equation": "AcOH → OAc* + H*, by O–H scission", "doubts": ["Some of these results are doubtful; see the notes after them."], "sort": "scission of its O–H bond", "lengths_at_its_top_Å": {"O–H, parting": 1.25}, "bader_charge_of_the_gas's_atoms_at_its_end_e": -0.89, "reaction_energy_eV": {"r²SCAN+rVV10": -2.26, "rev-vdW-DF2": -1.93, "optB88-vdW": -1.94, "spread": "0.33 eV (15%)"}, "vibrations": "calculated and estimated", "log10_prefactor_per_second_at_250_C": 12.8, "notes_on_the_results": {"doubts": ["Its reaction energy is that of a lower form of the product, to which no way was calculated."]}}, "other_reactions": [{"equation": "AcOH → C₂H₃O₂* + H*, by C–H scission", "doubts": ["Some of these results are doubtful; see the notes after them."], "r²SCAN+rVV10": {"reaction_energy_eV": -1.68}, "notes_on_the_results": {"doubts": ["Its reaction energy is that of a lower form of the product, to which no way was calculated."]}}]}, "HfO₂": {"cell": "1.19 nm², 105 atoms before the gas, 1×1 k-points and 540 eV", "whole_molecule": {"held_by": "1 bond between its O and the face's Hf and 1 hydrogen bond between its H and the face's O", "shortest_distances_Å": {"its O to the face's Hf": 2.34, "its H to the face's O": 1.51}, "its_most_stretched_bond": "O–H, by 7%", "bader_charge_of_the_bound_molecule_e": -0.03, "binding_energy_eV": {"r²SCAN+rVV10": -1.33, "rev-vdW-DF2": -1.14, "optB88-vdW": -1.29, "HSE06-D3(BJ)": -1.31, "ωB97M-V": -1.31, "spread": "0.19 eV (14%)"}, "vibrations": "calculated", "desorption": {"log10_prefactor_per_second_at_250_C": 17.5, "log10_rate_constant_per_second": {"r²SCAN+rVV10": [2.5, 7.3], "rev-vdW-DF2": [4.8, 7.2, 8.9], "optB88-vdW": [3.0, 5.8, 7.7], "HSE06-D3(BJ)": [2.8, 5.6, 7.5], "ωB97M-V": [2.7, 5.6, 7.5]}}}, "fastest_reaction_by_r²SCAN+rVV10_at_250_C": {"equation": "OH* + AcOH → OAc* + H₂O", "sort": "condensation of its O–H with the face's O–H group", "lengths_at_its_top_Å": {"O–H, parting": 1.2, "H–O, forming": 1.23, "Hf–O, forming": 2.49}, "reaction_energy_with_the_by_product_in_the_gas_eV": {"r²SCAN+rVV10": -0.66, "rev-vdW-DF2": -0.55, "optB88-vdW": -0.63, "HSE06-D3(BJ)": -0.63, "ωB97M-V": -0.67, "spread": "0.12 eV (18%)"}, "desorption_barrier_of_the_by_product_eV": {"r²SCAN+rVV10": 0.53, "rev-vdW-DF2": 0.41, "optB88-vdW": 0.46, "HSE06-D3(BJ)": 0.51, "ωB97M-V": 0.46, "spread": "0.12 eV (23%)"}, "vibrations": "calculated and estimated", "log10_prefactor_per_second_at_250_C": 13.1}, "other_reactions": [{"equation": "AcOH → OAc* + H*, by O–H scission", "r²SCAN+rVV10": {"reaction_energy_eV": -1.57}, "notes_on_the_results": {"doubts": ["No barrier was found.", "At 250 °C its product mostly falls back."]}}]}}, "inhibitor_layers": {"Ru(0001)": {"form": "a layer of C₂H₃O₂ from AcOH, held by O–Ru bonds (AcOH → C₂H₃O₂* + ½ H₂)", "molecules_in_the_cell": 12, "molecules_per_nm2": 7.6, "height_Å": 4.6, "bonds_to_the_face": {"O–Ru": {"for_each_molecule": 2.0, "mean_Å": 2.08}}, "share_of_the_face_hidden_from_above": 0.99, "widest_opening_from_above_Å": 0.4, "widest_opening_with_one_missing_Å": 2.1, "energy_of_adding_the_first_eV": {"r²SCAN+rVV10": -1.55, "rev-vdW-DF2": -1.35, "optB88-vdW": -1.44, "spread": "0.20 eV (13%)"}, "loss_by_heat": {"equation": "C₂H₃O₂* → C₂H₃O* + O*", "doubts": ["An acid's layer on a metal may also decompose by C–H scission, which wasn't searched, and so may go far sooner than this.", "Some of these results are doubtful; see the notes after them."], "reaction_energy_eV": {"r²SCAN+rVV10": 2.07, "rev-vdW-DF2": 2.01, "optB88-vdW": 2.04, "spread": "0.06 eV (3%)"}, "vibrations": "calculated and estimated", "log10_rate_of_crossing_its_top_per_molecule_per_second": {"r²SCAN+rVV10": [-19.1, -12.9, -8.7], "rev-vdW-DF2": [-18.3, -12.3, -8.2], "optB88-vdW": [-19.3, -13.0, -8.8], "spread": [1.0, 0.7, 0.6]}, "notes_on_the_results": {"doubts": ["By r²SCAN+rVV10 at 250 °C its product mostly falls back, so its rate of crossing is an upper limit on its decomposing by this path.", "In C₂H₃O₂* → C₂H₃O* + O* nothing was followed to the gas. Its products lie where the path ended, which may be far above their lowest places. So the molecule may decompose nearly as fast as it crosses that top."]}}, "loss_by_H₂O": {"equation": "C₂H₃O₂* + H₂O → AcOH + OH*", "doubts": ["Some of these results are doubtful; see the notes after them."], "note": "In r²SCAN+rVV10 its top is crossed far faster than this, and the rate is set by the escape of what leaves.", "reaction_energy_with_the_by_product_adsorbed_eV": {"r²SCAN+rVV10": 0.48, "rev-vdW-DF2": 0.65, "optB88-vdW": 0.63, "spread": "0.17 eV (35%)"}, "reaction_energy_with_the_by_product_in_the_gas_eV": {"r²SCAN+rVV10": 1.57, "rev-vdW-DF2": 1.38, "optB88-vdW": 1.5, "spread": "0.19 eV (12%)"}, "vibrations": "calculated", "log10_rate_per_molecule_per_second": {"r²SCAN+rVV10": [-10.6, -7.1, -4.7], "rev-vdW-DF2": [-8.4, -5.7, -4.3], "optB88-vdW": [-9.8, -6.5, -4.5], "spread": [2.2, 1.4, 0.4]}, "notes_on_the_results": {"doubts": ["This is of H₂O's binding. The face has rearranged under the bound molecule, in that 1 of its Ru–O bonds parted. The binding includes that, and no barrier to it was searched for."]}}}, "HfO₂": {"height_Å": 2.2, "bonds_to_the_face": {"C–Hf": {"for_each_molecule": 0.2, "mean_Å": 2.74}, "O–Hf": {"for_each_molecule": 2.4, "mean_Å": 2.26}}, "share_of_the_face_hidden_from_above": 0.95, "widest_opening_with_one_missing_Å": 1.4, "energy_of_adding_the_first_eV": {"r²SCAN+rVV10": -0.66, "rev-vdW-DF2": -0.55, "optB88-vdW": -0.63, "HSE06-D3(BJ)": -0.63, "ωB97M-V": -0.67, "spread": "0.12 eV (18%)"}, "loss_by_H₂O": {"equation": "C₂H₃O₂* + H₂O → AcOH + OH*", "doubts": ["Where a top has no imaginary vibration, its softest one is taken as the reaction's.", "Some of these results are doubtful; see the notes after them."], "reaction_energy_with_the_by_product_in_the_gas_eV": {"r²SCAN+rVV10": 0.88, "rev-vdW-DF2": 0.72, "optB88-vdW": 0.86, "ωB97M-V": 0.97}, "vibrations": "calculated", "log10_rate_per_molecule_per_second": {"r²SCAN+rVV10": [-5.6, -4.2, -3.2], "rev-vdW-DF2": [-6.4, -4.9, -3.8], "optB88-vdW": [-5.7, -4.3, -3.3], "HSE06-D3(BJ)": [-6.5, -5.0, -3.9], "ωB97M-V": [-6.0, -4.5, -3.5], "spread": [0.9, 0.7]}, "notes_on_the_results": {"doubts": ["Another proposed path, which might be lower, came to nothing in DFT.", "Its top has no imaginary vibration among the atoms that were moved, so it's very flat, or needs more of the face to move.", "The layer is crowded, in that its weakest molecule gains 0.8 eV less than a lone one in r²SCAN+rVV10. Any one molecule's loss can relieve that, so a fast loss may only thin the layer."]}}, "notes_on_the_results": {"doubts": ["At 200 °C, with the inhibitor at 100 Pa and what it gives off at 0.1 Pa, this layer's free energy is about 0.3 eV a cell above that of a layer of 7 molecules, by r²SCAN+rVV10 and a lone molecule's thermal terms. So it would fill only with more of the inhibitor, or less of that gas."]}}}, "precursor_on_a_full_layer": {"Ru(0001)": {"whole_molecule": {"held_by": "no bond or hydrogen bond, going by distances", "shortest_distances_Å": {"its H to an inhibitor's H": 2.19}, "height_of_its_Hf_above_the_undisturbed_layer's_highest_heavy_atom_Å": 4.8, "bader_charge_of_the_bound_molecule_e": 0.01, "binding_energy_eV": {"r²SCAN+rVV10": -0.75, "rev-vdW-DF2": -0.63, "optB88-vdW": -1.01, "spread": "0.38 eV (51%)"}, "vibrations": "estimated", "desorption": {"log10_rate_constant_per_second": {"r²SCAN+rVV10": ["at once", "at once", "at once"], "rev-vdW-DF2": ["at once", "at once", "at once"], "optB88-vdW": [10.1, 12.1, "at once"]}}}}, "HfO₂": {"cell": "1.19 nm², with 145 atoms in the slab and its layer, 1×1 k-points and a cutoff of 540 eV", "doubts": ["Some of these results are doubtful; see the notes after them."], "not_searched": ["The layer leaves no site for exchange of its OtBu with the face's O–H.", "The clean face's reaction Hf(OtBu)₄ → Hf(OtBu)₃* + OtBu* wasn't searched here."], "whole_molecule": {"held_by": "bonding of its Hf to an inhibitor's O", "shortest_distances_Å": {"its Hf to an inhibitor's O": 2.36}, "height_of_its_Hf_above_the_undisturbed_layer's_highest_heavy_atom_Å": 1.8, "bader_charge_of_the_bound_molecule_e": -0.01, "binding_energy_eV": {"r²SCAN+rVV10": -1.3, "rev-vdW-DF2": -1.06, "optB88-vdW": -1.6, "HSE06-D3(BJ)": -1.28, "ωB97M-V": -1.47, "spread": "0.54 eV (42%)"}, "vibrations": "estimated", "desorption": {"log10_prefactor_per_second_at_250_C": 21.6, "log10_rate_constant_per_second": {"r²SCAN+rVV10": [7.5, 10.3, 12.1], "rev-vdW-DF2": [10.3, 12.5, "at once"], "optB88-vdW": [3.9, 7.3, 9.6], "HSE06-D3(BJ)": [7.8, 10.5, 12.2], "ωB97M-V": [5.5, 8.6, 10.7], "spread": [6.4, 5.2, null]}}}, "notes_on_the_results": {"doubts": ["The bound precursor comes within 3.0 Å of its periodic image, so its energy includes that contact."]}}}, "precursor_on_a_layer_with_one_molecule_missing": {"Ru(0001)": {"whole_molecule": {"held_by": "no bond or hydrogen bond, going by distances", "shortest_distances_Å": {"its H to an inhibitor's H": 2.27}, "height_of_its_Hf_above_the_undisturbed_layer's_highest_heavy_atom_Å": 4.5, "bader_charge_of_the_bound_molecule_e": 0.0, "binding_energy_eV": {"r²SCAN+rVV10": -0.76, "rev-vdW-DF2": -0.61, "optB88-vdW": -1.01, "spread": "0.40 eV (53%)"}, "vibrations": "estimated", "desorption": {"log10_rate_constant_per_second": {"r²SCAN+rVV10": ["at once", "at once", "at once"], "rev-vdW-DF2": ["at once", "at once", "at once"], "optB88-vdW": [10.2, 12.2, "at once"]}}}, "fastest_reaction_by_r²SCAN+rVV10_at_250_C": {"equation": "Hf(OtBu)₄ → C₁₆H₃₅HfO₄* + H*, by C–H scission", "doubts": ["Some of these results are doubtful; see the notes after them."], "sort": "scission of one of its C–H bonds", "lengths_at_its_top_Å": {"C–H, parting": 1.75}, "reaction_energy_eV": {"r²SCAN+rVV10": 0.63, "rev-vdW-DF2": 1.24, "optB88-vdW": 0.87, "spread": "0.61 eV (97%)"}, "vibrations": "estimated", "log10_prefactor_per_second_at_250_C": 10.9, "notes_on_the_results": {"doubts": ["By r²SCAN+rVV10 at 250 °C its H could return within a second, so its rate holds only if that H is carried off."]}}}, "HfO₂": {"cell": "1.19 nm², with 140 atoms in the slab and its layer, 1×1 k-points and a cutoff of 540 eV", "doubts": ["Some of these results are doubtful; see the notes after them."], "not_searched": ["The clean face's reaction Hf(OtBu)₄ → Hf(OtBu)₃* + OtBu* wasn't searched here."], "whole_molecule": {"held_by": "bonding of its Hf to an inhibitor's O", "shortest_distances_Å": {"its Hf to an inhibitor's O": 2.3}, "height_of_its_Hf_above_the_undisturbed_layer's_highest_heavy_atom_Å": 2.2, "bader_charge_of_the_bound_molecule_e": -0.02, "binding_energy_eV": {"r²SCAN+rVV10": -1.21, "rev-vdW-DF2": -0.93, "optB88-vdW": -1.45, "HSE06-D3(BJ)": -1.15, "ωB97M-V": -1.38, "spread": "0.52 eV (43%)"}, "vibrations": "estimated", "desorption": {"log10_prefactor_per_second_at_250_C": 21.6, "log10_rate_constant_per_second": {"r²SCAN+rVV10": [8.6, 11.1, 12.8], "rev-vdW-DF2": [11.9, "at once", "at once"], "optB88-vdW": [5.7, 8.8, 10.8], "HSE06-D3(BJ)": [9.3, 11.7, "at once"], "ωB97M-V": [6.6, 9.5, 11.4], "spread": [6.2, null, null]}}}, "fastest_reaction_by_r²SCAN+rVV10_at_250_C": {"equation": "O–H* + Hf(OtBu)₄ → O–Hf(OtBu)₃* + tBuOH", "doubts": ["Some of these results are doubtful; see the notes after them."], "sort": "exchange of its OtBu with the face's O–H", "lengths_at_its_top_Å": {"O–H, parting": 0.97, "H–O, forming": 1.95, "Hf–O, forming": 2.86}, "reaction_energy_with_the_by_product_in_the_gas_eV": {"r²SCAN+rVV10": -0.14, "rev-vdW-DF2": 0.19, "optB88-vdW": -0.29, "HSE06-D3(BJ)": -0.01, "ωB97M-V": -0.36, "spread": "0.55 eV (393%)"}, "desorption_barrier_of_the_by_product_eV": {"r²SCAN+rVV10": 0.29, "rev-vdW-DF2": 0.25, "optB88-vdW": 0.49, "HSE06-D3(BJ)": 0.23, "ωB97M-V": 0.37, "spread": "0.26 eV (90%)"}, "vibrations": "calculated and estimated", "log10_prefactor_per_second_at_250_C": 12.5, "notes_on_the_results": {"doubts": ["Its saddle wasn't followed down to the reactants and the products.", "The search drew one of the face's own O atoms 2.8 Å up, and the energies include that. No barrier to that was calculated.", "The search drew one of the face's own O atoms 2.8 Å up in the products, and the energies include that. No barrier to that was calculated.", "Other bonds changed too, or an inhibitor was pushed up, and the energies include that."]}}, "notes_on_the_results": {"doubts": ["The bound precursor comes within 2.8 Å of its periodic image, so its energy includes that contact.", "Other bonds changed too, or an inhibitor was pushed up, and the energies include that."]}}}, "comparison": {"about": "These are calculated steps on ideal slabs, and no forecast of whether or where a film grows, even where the methods agree. A rule that we built on such steps called 22 of 50 published cases of selective deposition rightly (44%), where always saying “no selectivity” gets 25. What follows comes from the same states as the rates above. The precursor's uptake is how often an empty site gains it for at least a second. Where the bound molecule stays that long, every collision is assumed to count, less any that a calculated saddle before that state turns back. Otherwise it's the collisions times the chance of its likeliest reaction that leaves its central atom there. It has a range where a product can fall back or carry that atom off, or where the whole molecule, if it ignored its neighbours, would fill most sites but leaves within a second, as the further step that uses that state up takes a second or no time. Where r²SCAN+rVV10 has a by-product leave within that second, its calculated exit is the further step, and gives no range. By our own criterion the inhibitor stays where a lone molecule takes the layer's form within 100 s at 100 Pa, and then can't return to the gas within a second. A form that loses an H to a metal, or an acidic one to a bare metallic nitride's N or a metal's adsorbed O (whose hop to the metal is assumed), stays instead unless it's over 0.2 eV uphill in free energy, with that H adsorbed or gone as H₂ at 0.1 Pa, and always where we lack the H's energy. The layer is then taken to be complete, unless heat removes one of its molecules, or takes one over the top of a scission on a metal (other than a β hydrogen's), within a second, which may only thin it, and the precursor then has no rate. Nor has it where a form that wouldn't last crosses such a top, or loses one of two fragments other than H, sooner than it returns to the gas. Otherwise, where no form stays the surface is taken to be clean, though a few molecules may still break there, and where only another form does, whose layer wasn't calculated, the precursor has no rate. A layer is full by our own cut-off on what a further molecule gains, and a missing molecule's site is as it was before the inhibitor came. Further bonds, cross-links and reactions of a molecule's leftover ligands are left out, and only a few sorts of loss were searched. A form that has given off a by-product is assumed not to return, though on a hydroxylated oxide it might, by taking a neighbouring OH's proton.", "the_inhibitor's_fate": {"Ru(0001)": {"note": "These leave out a possible way of decomposing, which wasn't searched.", "r²SCAN+rVV10": ["stays", "stays", "stays"], "rev-vdW-DF2": ["stays", "stays", "stays"], "optB88-vdW": ["stays", "stays", "stays"]}, "HfO₂": {"note": "These leave out its decomposition, which has no calculated rate.", "r²SCAN+rVV10": ["stays but may not fill its layer", "stays but may not fill its layer", "stays but may not fill its layer"], "rev-vdW-DF2": ["stays but may not fill its layer", "stays but may not fill its layer", "stays but may not fill its layer"], "optB88-vdW": ["stays", "stays", "stays"], "HSE06-D3(BJ)": ["stays but may not fill its layer", "stays but may not fill its layer", "stays but may not fill its layer"], "ωB97M-V": ["stays but may not fill its layer", "stays but may not fill its layer", "stays"]}}, "log10_of_the_precursor's_uptake_on_Ru(0001)_over_that_on_HfO₂": {"without the inhibitor": {"r²SCAN+rVV10": [0.0, 0.0, 0.0], "rev-vdW-DF2": [0.0, 0.0, 0.3], "optB88-vdW": [0.0, 0.0, 0.0], "spread": [0.0, 0.0, 0.3]}}, "at_250_C": {"the inhibitor": "By r²SCAN+rVV10, on Ru(0001) the inhibitor stays, and on HfO₂ it stays but may not fill its layer. On Ru(0001) the layer may decompose far sooner than calculated, by a scission that wasn't searched. On HfO₂ the full layer's free energy is about 0.3 eV a cell above that of 7 of its 8 molecules, with its by-product at 0.1 Pa, so it may not fill. On HfO₂ no rate is given for the layer's loss by heat. The film's own surface is like HfO₂, so in this model further doses of the inhibitor would fare on the film as they do there.", "without the inhibitor": "By r²SCAN+rVV10, on Ru(0001) the precursor binds by 2.9 eV and stays, and is assumed to be taken up at every collision, which is an upper limit, as any barrier on its way in is left out. On HfO₂ the precursor is taken up by reacting (O–H* + Hf(OtBu)₄ → O–Hf(OtBu)₃* + tBuOH), at about 10^4 s⁻¹. Its calculated uptake is within tenfold on the two by all 3 methods. It's over 1 s⁻¹ on both by all 3 methods."}}, "run_times": {"about": "Measured hours of all the calculations that this pair draws on, most of which other records share. A card is a GPU.", "programs": ["dft", "dft", "PET-MAD-S 1.6.0", "dft-python", "simple-dftd3 1.7"], "r²SCAN+rVV10": {"core_hours": 4340.01}, "rev-vdW-DF2": {"core_hours": 311.81}, "optB88-vdW": {"core_hours": 334.66}, "HSE06-D3(BJ)": {"core_hours": 60.46, "card_hours": 0.32}, "ωB97M-V": {"core_hours": 214.0, "card_hours": 0.87}, "searches, and other runs": {"core_hours": 1272.3, "card_hours": 0.39}}}